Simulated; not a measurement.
{"formula": "YMgAlGe2", "space_group": "P3m1", "property": "plasma frequency and Fermi velocity", "method": {"name": "r²SCAN", "program": "The DFT code and BoltzTraP2 26.3.1", "known_error": "In our tests on 28 metals, its plasma frequencies missed the measured ones by 13% in the median and were mostly too high, most of all in the magnets Fe and FeSn, at 1.7 and 2.6 times the measured."}, "notes": ["BoltzTraP2 interpolated the bands from 619 irreducible k-points. The sums over the Fermi surface are at 300 K, without spin–orbit coupling. The plasma frequency is Drude's, unscreened. All electrons are taken to have one mean free path λ, which isn't calculated. Correlations that make electrons heavier are left out."], "values": {"plasma_frequency_eV": 1.7, "rms_fermi_velocity_1e5_m_per_s": 4.12, "resistivity_times_mean_free_path_1e-16_ohm_m2": 79.4, "lowest_plasma_frequency_eV": 1.39, "highest_plasma_frequency_eV": 1.83, "resistivity_times_mean_free_path_along_best_axis_1e-16_ohm_m2": 64.6, "resistivity_times_mean_free_path_along_worst_axis_1e-16_ohm_m2": 147}, "structure": {"cell": {"a": 4.263, "c": 6.914}, "sites": [["Y", "1a", 0, 0, 0], ["Mg", "1b", "1/3", "2/3", 0.3571], ["Al", "1c", "2/3", "1/3", 0.6202], ["Ge", "1b", "1/3", "2/3", 0.7494], ["Ge", "1c", "2/3", "1/3", 0.2396]], "relaxed_in": "r²SCAN", "starting_structure": "a calculated one from the Materials Project"}, "ground_state": {"method": "r²SCAN", "program": "dft", "energy_above_hull_meV_per_atom": 0, "magnetic_order": "none"}, "notes_on_the_results": {"notes": ["The plasma frequency is 1.83 eV in the ab plane and 1.39 along c, with a root mean square of 1.70. On their own k-mesh, these sums have 0.14 states per eV and atom at the Fermi level.", "The resistivity times λ is 64.6 × 10⁻¹⁶ Ω m² in the ab plane and 147 along c, with a harmonic mean of 79.4."]}, "run_times": {"this_property": ["r²SCAN single point with band energies, 4 runs (5 atoms, 450 k-points): from 14 s (bands at 94 k-points) to 33 s (bands at 320 k-points) on 4 vCPUs (AMD EPYC), summing to 1.7 min.", "r²SCAN single point with band energies (5 atoms, 450 k-points, bands at 619 k-points): 11 s on 16 vCPUs (AMD EPYC).", "BoltzTraP2, band interpolation and Boltzmann transport, 3 runs (5 atoms, 4 bands): from 5 s (94 irreducible k-points) to 8 s (619 irreducible k-points) on 4 vCPUs (AMD EPYC), summing to 18 s.", "Together these used 11 vCPU-minutes."]}}